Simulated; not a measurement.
{"material": "amorphous SiO₂/largely crystalline HfO₂ with an oxide layer of 75% Al and 25% Te", "family": "dipole layers between amorphous silica and largely crystalline hafnia", "design": {"dopant": "Al", "codopant": "Te", "share": 25}, "added_cations_1e14_per_cm2": {"Al": 5.44, "Te": 1.81}, "method": "Learned potentials made this structure. NEP89 quenched the two films, and PET-MAD relaxed them, and then, with every mass set to 25 u, melted the middle of the stack at 5000 K, held it at 3200 K for 4.5 ps, cooled it to 1400 K in 9 ps and then to 100 K, and relaxed it. r²SCAN at 500 eV (PAW, Γ point, dipole correction) then relaxed it for up to 12 steps, towards 0.12 eV/Å. Atoms tagged 0 stayed where the potentials put them, and those tagged 2 moved as one body. The undoped stacks' and crystalline oxides' values were calculated beforehand in the DFT code, with the same PAW files. A threshold shift is the vacuum step of a blank, which is the same stack with a layer of HfO₂, less this stack's.", "check_against_measurements": "This method missed its check: for six elements, differences between mean shifts were 0.32 V off, where 0.25 was allowed and predicting no change gives 0.44. That supports a large change's direction, and not its size. The other quantities are unchecked. Measured with Al alone, in other stacks: +40 mV for each 10¹⁴/cm² (Suarez-Segovia et al., IEEE Electron Device Letters), and +0.12 V for 0.56 nm of its oxide (Zheng et al., IEEE Transactions on Electron Devices, 2022). No measured shift was compared for Te.", "limits": "There is no silicon channel, gate metal or fixed charge, and the layer was put at the interface by hand. The potentials have no explicit long-range electrostatics. PET-MAD's energies favour large dipoles more than r²SCAN's do, so it probably exaggerates differences between layers. The slab's free faces can set its gap. The melt's height is fixed by an assumed volume for each oxide, which the added thickness mostly repeats.", "note": "This is one small glass. Its step scatters from glass to glass by 0.6 to 1.2 V, depending on the layer, so only the mean of many is a prediction. A state's shares are as the DFT code divides it among the atoms, and another division would give other shares.", "zero_of_the_shifts": "The blank only adds HfO₂ to HfO₂, which should shift nothing, yet its vacuum step lies 0.26 ± 0.05 V from that of the stack with no layer, for an unknown cause. So the zero of these shifts is unsure by about that much, and those from the blank were mostly more negative than the measured ones. This layer's mean shift is negative from the blank and positive from the stack with no layer, so the calculation doesn't show which way it moves a threshold.", "threshold_shift_of_all_cells_V": {"mean": -0.056, "standard_error": 0.079, "cells": 127, "mean_from_the_stack_with_no_layer": 0.21}, "r2SCAN": {"vacuum_step_hafnia_less_silica_eV": 0.399, "slab_gap_eV": 2.921, "highest_filled_state_shares": {"O": 0.95, "Si": 0.0, "Hf": 0.05, "Al": 0.0, "Te": 0.0}, "lowest_empty_state_shares": {"O": 0.45, "Si": 0.03, "Hf": 0.05, "Al": 0.01, "Te": 0.45}, "threshold_shift_V": -1.9, "largest_force_left_eV_per_angstrom": 0.08, "dopants": {"Al": {"effective_coordination_number": 3.81, "oxygen_bond_angstrom": 1.761, "share_of_its_oxygens_on_Si": 0.47, "share_of_its_oxygens_on_Hf": 0.42}, "Te": {"effective_coordination_number": 3.87, "oxygen_bond_angstrom": 1.973, "share_of_its_oxygens_on_Si": 0.25, "share_of_its_oxygens_on_Hf": 0.62}}, "Si_O_Si_bridges": 41, "oxygens_on_one_Si": 14, "O_O_bonds": 0}, "structure_from_the_learned_potentials": {"cell_angstrom": [10.5, 10.5, 29.0], "elements": "O Si O O O O Si O O O Si O O O Si O O Si O Si O Si O O O Si O Si Si O Si Si O O O O Si O O O O O Si O O O O O Si Si Si Si O O O O O O O O Si O O Si Si Si O O Si O Si O O Hf O Hf Hf Hf Hf O Hf O Hf Hf O O Hf O Hf O Hf O Hf O O Hf O O O Hf O Hf O O O O O O O O O O Hf O O O O O O O O O O O Hf Hf Hf O Hf O O Hf O O O O Hf O Hf O Hf O O O Al O Te O O O Al O O Al Al O Al O Te Al O O O O O", "tags": "010100001001101001000101011101000010001111011110110101011011111010010011112211221221121212112222111112212221122121222111122212211112121112222121111111111111111111111", "positions_angstrom": [[2.121, 7.28, 5.389], [6.374, 8.899, 10.042], [10.264, 1.556, 8.124], [6.406, 1.605, 12.71], [2.691, 8.242, 7.879], [8.355, 8.876, 6.944], [4.831, 10.38, 6.273], [0.05, 10.174, 6.164], [8.284, 1.705, 11.044], [6.27, 8.581, 8.512], [0.687, 0.964, 6.901], [2.239, 9.173, 11.69], [1.493, 2.586, 10.03], [10.127, 7.461, 5.76], [1.095, 8.038, 11.551], [0.096, 8.623, 8.176], [5.405, 4.219, 6.539], [5.795, 4.829, 10.154], [1.073, 3.748, 7.729], [0.381, 2.865, 8.884], [3.674, 9.359, 5.695], [3.857, 4.586, 12.301], [3.021, 3.514, 5.866], [7.805, 8.262, 10.483], [0.8, 4.905, 5.405], [8.412, 3.295, 10.689], [8.465, 4.158, 12.133], [4.012, 1.012, 18.986], [0.868, 6.426, 5.973], [7.072, 3.874, 9.962], [1.425, 3.586, 6.154], [3.498, 0.993, 8.496], [4.831, 1.484, 5.799], [4.603, 10.494, 7.866], [6.421, 10.48, 10.422], [6.742, 6.724, 6.782], [9.913, 8.779, 6.714], [4.023, 2.496, 8.098], [3.391, 0.505, 10.024], [4.564, 4.11, 10.879], [6.75, 1.901, 18.525], [0.137, 2.754, 12.286], [6.857, 8.356, 7.026], [3.874, 6.246, 12.254], [1.011, 6.945, 12.76], [2.369, 3.993, 12.167], [6.306, 5.893, 11.463], [1.055, 6.288, 7.592], [0.584, 6.442, 14.274], [5.204, 7.13, 12.048], [1.317, 7.613, 8.482], [8.633, 8.434, 11.854], [0.813, 2.128, 5.751], [10.157, 8.834, 11.587], [2.126, 0.716, 7.643], [4.425, 10.391, 12.458], [2.291, 1.31, 12.183], [6.137, 9.443, 6.03], [9.624, 3.57, 9.67], [1.328, 7.335, 10.089], [3.097, 0.048, 11.556], [8.514, 0.841, 16.74], [4.683, 4.046, 13.552], [5.452, 5.758, 7.153], [7.2, 0.668, 11.657], [3.242, 7.932, 6.361], [4.287, 6.706, 6.546], [5.14, 8.156, 10.804], [4.372, 2.923, 6.555], [5.309, 5.519, 8.759], [1.589, 2.664, 11.659], [8.465, 7.118, 12.738], [2.395, 0.834, 18.776], [5.305, 4.386, 15.567], [2.585, 3.465, 21.59], [4.336, 4.879, 22.075], [7.597, 5.893, 18.239], [6.459, 0.936, 16.879], [4.335, 10.126, 22.089], [6.09, 5.991, 21.795], [4.18, 7.388, 17.208], [9.584, 3.461, 21.594], [0.835, 4.876, 22.075], [2.392, 9.148, 19.213], [4.314, 1.24, 17.367], [2.585, 0.739, 21.793], [9.757, 7.911, 19.575], [4.334, 8.752, 23.561], [9.389, 0.394, 18.662], [7.831, 3.504, 23.548], [2.259, 1.908, 16.926], [3.47, 3.546, 16.142], [9.586, 2.21, 23.177], [2.584, 8.713, 21.605], [4.332, 3.507, 23.546], [0.836, 10.125, 22.089], [8.816, 4.231, 17.117], [7.672, 4.544, 19.805], [2.798, 5.921, 17.583], [10.094, 4.025, 18.709], [5.75, 10.332, 14.783], [7.837, 4.877, 22.079], [0.835, 6.311, 23.606], [7.755, 7.369, 19.726], [4.336, 1.068, 23.606], [6.082, 3.467, 21.592], [6.083, 8.714, 21.606], [7.923, 9.97, 19.859], [9.714, 2.189, 19.209], [0.836, 1.067, 23.607], [0.838, 3.505, 23.546], [4.642, 6.237, 15.652], [2.586, 7.458, 23.185], [4.381, 4.904, 19.952], [7.841, 6.311, 23.609], [9.585, 0.734, 21.798], [6.087, 0.739, 21.795], [1.042, 4.764, 19.946], [1.195, 3.645, 17.354], [8.086, 9.031, 15.153], [0.422, 9.857, 19.76], [9.587, 5.989, 21.791], [9.583, 8.71, 21.604], [4.335, 6.312, 23.605], [5.927, 3.495, 19.408], [7.834, 10.124, 22.091], [6.086, 2.215, 23.176], [5.918, 7.747, 13.325], [2.667, 5.903, 19.59], [4.369, 10.098, 19.8], [5.945, 2.31, 15.336], [2.586, 2.215, 23.175], [9.475, 8.795, 17.758], [2.584, 5.991, 21.79], [0.014, 7.612, 15.182], [2.892, 8.91, 17.316], [6.254, 8.714, 19.406], [7.836, 1.066, 23.611], [9.587, 7.457, 23.185], [0.836, 8.752, 23.561], [6.087, 7.46, 23.186], [3.874, 7.614, 19.348], [7.831, 8.751, 23.562], [6.061, 4.487, 17.518], [8.601, 5.055, 15.606], [8.228, 6.588, 16.363], [10.098, 0.933, 15.399], [9.313, 2.616, 14.792], [5.991, 7.171, 18.039], [0.431, 0.8, 17.154], [9.116, 8.091, 16.151], [9.632, 6.081, 18.703], [9.853, 5.205, 14.214], [9.702, 3.591, 13.413], [7.584, 5.604, 12.859], [6.099, 9.681, 17.68], [6.791, 9.075, 14.098], [7.213, 4.923, 14.46], [4.909, 1.315, 13.899], [2.236, 4.783, 16.38], [1.466, 1.665, 15.12], [4.41, 2.25, 19.851], [1.749, 5.588, 14.946], [7.798, 9.812, 12.534], [1.266, 7.459, 19.548]]}, "structure_after_r2SCAN": {"cell_angstrom": [10.5, 10.5, 29.0], "elements": "O Si O O O O Si O O O Si O O O Si O O Si O Si O Si O O O Si O Si Si O Si Si O O O O Si O O O O O Si O O O O O Si Si Si Si O O O O O O O O Si O O Si Si Si O O Si O Si O O Hf O Hf Hf Hf Hf O Hf O Hf Hf O O Hf O Hf O Hf O Hf O O Hf O O O Hf O Hf O O O O O O O O O O Hf O O O O O O O O O O O Hf Hf Hf O Hf O O Hf O O O O Hf O Hf O Hf O O O Al O Te O O O Al O O Al Al O Al O Te Al O O O O O", "tags": "010100001001101001000101011101000010001111011110110101011011111010010011112211221221121212112222111112212221122121222111122212211112121112222121111111111111111111111", "positions_angstrom": [[2.121, 7.28, 5.389], [6.387, 8.983, 10.018], [10.264, 1.556, 8.124], [6.397, 1.746, 12.568], [2.691, 8.242, 7.879], [8.355, 8.876, 6.944], [4.831, 10.38, 6.273], [0.05, 10.174, 6.164], [8.317, 1.782, 10.949], [6.27, 8.581, 8.512], [0.687, 0.964, 6.901], [2.271, 9.243, 11.663], [1.505, 2.582, 10.001], [10.127, 7.461, 5.76], [1.116, 8.134, 11.502], [0.096, 8.623, 8.176], [5.405, 4.219, 6.539], [5.811, 4.868, 10.153], [1.073, 3.748, 7.729], [0.381, 2.865, 8.884], [3.674, 9.359, 5.695], [3.846, 4.665, 12.244], [3.021, 3.514, 5.866], [7.842, 8.38, 10.414], [0.8, 4.905, 5.405], [8.436, 3.373, 10.63], [8.522, 4.28, 12.028], [4.079, 1.253, 18.771], [0.868, 6.426, 5.973], [7.082, 3.922, 9.912], [1.425, 3.586, 6.154], [3.498, 0.993, 8.496], [4.831, 1.484, 5.799], [4.603, 10.494, 7.866], [6.422, 10.576, 10.33], [6.742, 6.724, 6.782], [9.913, 8.779, 6.714], [4.023, 2.496, 8.098], [3.406, 0.535, 10.015], [4.569, 4.154, 10.846], [6.804, 2.074, 18.349], [0.134, 2.807, 12.201], [6.857, 8.356, 7.026], [3.893, 6.324, 12.188], [1.034, 7.016, 12.656], [2.358, 4.074, 12.088], [6.326, 5.966, 11.412], [1.055, 6.288, 7.592], [0.637, 6.542, 14.173], [5.224, 7.21, 12.006], [1.317, 7.613, 8.482], [8.67, 8.565, 11.782], [0.813, 2.128, 5.751], [10.195, 8.959, 11.502], [2.126, 0.716, 7.643], [4.467, 10.469, 12.432], [2.327, 1.381, 12.166], [6.137, 9.443, 6.03], [9.641, 3.642, 9.602], [1.352, 7.373, 10.074], [3.134, 0.111, 11.559], [8.584, 1.002, 16.547], [4.688, 4.118, 13.47], [5.452, 5.758, 7.153], [7.202, 0.779, 11.559], [3.242, 7.932, 6.361], [4.287, 6.706, 6.546], [5.152, 8.239, 10.77], [4.372, 2.923, 6.555], [5.309, 5.519, 8.759], [1.606, 2.712, 11.628], [8.517, 7.229, 12.63], [2.462, 1.062, 18.581], [5.361, 4.579, 15.456], [2.7, 3.728, 21.349], [4.45, 5.142, 21.835], [7.699, 6.114, 18.059], [6.526, 1.095, 16.72], [4.45, 10.389, 21.848], [6.204, 6.254, 21.554], [4.293, 7.644, 16.986], [9.699, 3.724, 21.353], [0.95, 5.139, 21.835], [2.492, 9.383, 18.993], [4.378, 1.426, 17.146], [2.7, 1.002, 21.552], [9.869, 8.117, 19.379], [4.449, 9.015, 23.32], [9.488, 0.585, 18.472], [7.946, 3.767, 23.308], [2.287, 2.124, 16.747], [3.544, 3.745, 16.031], [9.701, 2.473, 22.937], [2.699, 8.976, 21.365], [4.446, 3.77, 23.306], [0.951, 10.388, 21.848], [8.906, 4.394, 16.99], [7.832, 4.727, 19.58], [2.897, 6.172, 17.368], [10.128, 4.236, 18.627], [5.821, 10.488, 14.676], [7.952, 5.14, 21.838], [0.949, 6.574, 23.366], [7.858, 7.584, 19.532], [4.45, 1.331, 23.365], [6.197, 3.73, 21.351], [6.197, 8.977, 21.365], [7.998, 10.189, 19.618], [9.796, 2.369, 19.017], [0.95, 1.33, 23.367], [0.953, 3.768, 23.306], [4.735, 6.433, 15.449], [2.7, 7.721, 22.944], [4.516, 5.166, 19.711], [7.955, 6.574, 23.368], [9.7, 0.997, 21.557], [6.202, 1.002, 21.554], [1.162, 5.012, 19.717], [1.252, 3.845, 17.219], [8.195, 9.168, 14.958], [0.521, 10.08, 19.524], [9.701, 6.252, 21.55], [9.698, 8.973, 21.363], [4.45, 6.575, 23.364], [6.025, 3.706, 19.218], [7.948, 10.387, 21.85], [6.2, 2.478, 22.935], [5.966, 7.859, 13.248], [2.783, 6.146, 19.373], [4.469, 10.357, 19.577], [6.024, 2.469, 15.173], [2.701, 2.478, 22.934], [9.548, 8.976, 17.558], [2.699, 6.254, 21.55], [0.118, 7.742, 15.059], [2.967, 9.132, 17.089], [6.334, 8.897, 19.2], [7.95, 1.328, 23.37], [9.702, 7.72, 22.944], [0.95, 9.015, 23.32], [6.202, 7.723, 22.946], [4.0, 7.874, 19.108], [7.945, 9.014, 23.322], [6.17, 4.678, 17.328], [8.653, 5.162, 15.477], [8.308, 6.735, 16.163], [10.147, 1.114, 15.217], [9.312, 2.782, 14.68], [6.087, 7.345, 17.841], [0.506, 0.957, 16.942], [9.204, 8.237, 15.984], [9.735, 6.31, 18.492], [9.897, 5.337, 14.088], [9.753, 3.722, 13.307], [7.65, 5.724, 12.762], [6.112, 9.818, 17.44], [6.827, 9.202, 14.009], [7.259, 5.044, 14.335], [4.957, 1.474, 13.83], [2.297, 4.965, 16.266], [1.455, 1.942, 14.935], [4.457, 2.525, 19.595], [1.818, 5.677, 14.785], [7.813, 9.938, 12.43], [1.384, 7.694, 19.332]]}, "run_times": ["melt and quench of 2 cells with the learned potential PET-MAD, 64 runs (165 atoms): 1,908 to 4,987 s each on 4 vCPUs (AMD EPYC, Intel Xeon).", "r²SCAN relaxation, 128 runs (165 atoms): 108 to 736 s each on 16 vCPUs (AMD EPYC, Intel Xeon).", "HSE06 single point, 4 runs (165 atoms): 373 to 729 s each on 16 vCPUs (AMD EPYC, Intel Xeon)."]}